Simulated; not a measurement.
{"formula": "MgIrCuAl", "space_group": "F-43m", "property": "plasma frequency and Fermi velocity", "method": {"name": "r²SCAN", "program": "The DFT code and BoltzTraP2 26.3.1", "known_error": "In our tests on 28 metals, its plasma frequencies missed the measured ones by 13% in the median and were mostly too high, most of all in the magnets Fe and FeSn, at 1.7 and 2.6 times the measured."}, "notes": ["BoltzTraP2 interpolated the bands from 120 irreducible k-points. The sums over the Fermi surface are at 300 K, without spin–orbit coupling. The plasma frequency is Drude's, unscreened. All electrons are taken to have one mean free path λ, which isn't calculated. Correlations that make electrons heavier are left out."], "structure": {"cell": {"a": 6.059}, "sites": [["Mg", "4a", 0, 0, 0], ["Ir", "4c", 0.25, 0.25, 0.25], ["Cu", "4d", 0.75, 0.75, 0.75], ["Al", "4b", 0.5, 0.5, 0.5]], "relaxed_in": "r²SCAN", "starting_structure": "a calculated one from the Open Quantum Materials Database"}, "values": {"plasma_frequency_eV": 7.24, "rms_fermi_velocity_1e5_m_per_s": 9.33, "resistivity_times_mean_free_path_1e-16_ohm_m2": 9.18}, "ground_state": {"method": "r²SCAN", "program": "dft", "energy_above_hull_meV_per_atom": 94, "magnetic_order": "none"}, "notes_on_the_results": {"notes": ["On their own k-mesh, these sums have 0.32 states per eV and atom at the Fermi level."]}, "run_times": {"this_property": ["r²SCAN single point with band energies, 3 runs (4 atoms, 9×9×9 k-mesh): from 10 s (bands at 56 k-points) to 31 s (bands at 320 k-points) on 4 vCPUs (Intel Xeon), summing to 54 s.", "BoltzTraP2, band interpolation and Boltzmann transport, 2 runs (4 atoms, 3 bands): 6 s (56 irreducible k-points) and 7 s (120 irreducible k-points) on 4 vCPUs (AMD EPYC).", "Together these used 4.5 vCPU-minutes."]}}